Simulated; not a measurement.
{"formula": "Nb4AuC2", "space_group": "Cmcm", "property": "Bader charges", "method": {"name": "r²SCAN, with Bader's analysis of the density", "program": "our DFT code", "known_error": "In our tests on over 100 crystals, our DFT code's and VASP's mean charges of an element differed by 0.01 e in the median, and by about 0.3 e at most, in perchlorates, where our DFT code's match a calculation with all the electrons."}, "notes": ["Sites are numbered by element in the order of the structure's list, and are given only where an element's atoms differ by 0.05 e or more.", "A Bader charge is not an oxidation state: in a salt it's usually smaller, and in an alloy it also counts how the atoms share the space.", "Our own script averages the atoms' charges, and gives any maximum of the density on a bond between two like atoms of a non-metal or metalloid to those atoms.", "Electrons between the atoms, as in an electride, count as an atom's unless the density has a maximum there.", "The values leave out spin–orbit coupling."], "structure": {"cell": {"a": 3.29, "b": 10.858, "c": 11.361}, "sites": [["Nb", "4a", 0, 0, 0], ["Nb", "4c", 0, 0.4118, 0.25], ["Nb", "8f", 0, 0.2544, 0.6018], ["Au", "4c", 0, 0.1103, 0.25], ["C", "8f", 0, 0.3681, 0.0601]], "relaxed_in": "r²SCAN", "starting_structure": "a calculated one from the Alexandria database"}, "values": {"mean_charges_e": {"Nb": 1.37, "Au": -1.64, "C": -1.93}, "charges_of_unlike_sites_e": {"Nb1": 1.57, "Nb2": 1.15, "Nb3": 1.38}, "mean_basin_volumes_Å3": {"Nb": 13.4, "Au": 23.6, "C": 12.1}}, "ground_state": {"method": "r²SCAN", "program": "our DFT code", "energy_above_hull_meV_per_atom": 31, "magnetic_order": "none"}, "run_times": {"this_property": ["Our DFT code, r²SCAN single point with Bader charges (14 atoms, 450 k-points): 15 s on 16 vCPUs (AMD EPYC)."]}}